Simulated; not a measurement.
{"formula": "InSbBr4", "space_group": "C2/c", "property": "electric field gradients and quadrupole couplings", "method": {"name": "r²SCAN+rVV10", "program": "dft", "known_error": "In our tests on 74 crystals, 83 quadrupole couplings of various elements lay typically 10% from the measured ones, and within 25% four times in five, though small ones can be far off."}, "notes": ["The gradients are for atoms at rest. Vzz is the tensor's principal value of largest size. A coupling is the size of eQVzz/h, for the isotope's tabulated quadrupole moment Q (Stone, IAEA, INDC(NDS)-0833, 2021). A site's number counts its element's sites in the structure's order.", "Spin–orbit coupling is left out, which can move the gradients at and beside In and Sb. In our tests it moved some heavy elements' by next to nothing, and Bi's in Bi₂Se₃ by over half.", "The remaining notes are on the crystal's structure and ground state.", "The gap of a halide in r²SCAN+rVV10 is typically 25 to 35% too narrow, by our tests."], "caution": "The crystal's structure or ground state is in some doubt; see the notes after the results.", "structure": {"cell": {"a": 9.386, "b": 14.546, "c": 6.68, "beta": 117.93}, "sites": [["In", "4e", 0, 0.1089, 0.25], ["Sb", "4e", 0, 0.4354, 0.25], ["Br", "8f", 0.2819, 0.4279, 0.2016], ["Br", "8f", 0.1115, 0.3185, 0.5725]], "relaxed_in": "r²SCAN+rVV10", "starting_structure": "a calculated one from the Alexandria database"}, "values": {"sites": {"In": {"Vzz_1e21_V_per_m2": 2.42, "asymmetry": 0.59, "isotope": "115In", "quadrupole_coupling_size_MHz": 45.2, "highest_NQR_line_MHz": 7.32}, "Sb": {"Vzz_1e21_V_per_m2": -16.3, "asymmetry": 0.3, "isotope": "121Sb", "quadrupole_coupling_size_MHz": 214, "highest_NQR_line_MHz": 63.0}, "Br1": {"Vzz_1e21_V_per_m2": 22.1, "asymmetry": 0.48, "Vzz_axis": "towards a neighbouring Sb", "isotope": "79Br", "quadrupole_coupling_size_MHz": 165, "highest_NQR_line_MHz": 85.4}, "Br2": {"Vzz_1e21_V_per_m2": 44.4, "asymmetry": 0.16, "Vzz_axis": "towards a neighbouring Sb", "isotope": "79Br", "quadrupole_coupling_size_MHz": 331, "highest_NQR_line_MHz": 166}}}, "ground_state": {"method": "r²SCAN+rVV10", "program": "dft", "energy_above_hull_meV_per_atom": 156, "magnetic_order": "none"}, "notes_on_the_results": {"notes": ["By Löwdin's projections, Br1's p orbital along the axis of Vzz holds 1.64 electrons, and the two across it 1.86 each on average; Br2's p orbital along the axis of Vzz holds 1.47 electrons, and the two across it 1.89 each on average. These counts move charge from anions to cations, so they compare only between sites with like neighbours, and to about 0.03 electron. In our tests such counts followed large changes of a gradient, but not always those of about 10%.", "The remaining notes are on the crystal's structure and ground state.", "The crystal's relaxation moved far from the starting structure."]}, "run_times": {"this_property": ["r²SCAN+rVV10 single point with electric field gradients (12 atoms, 96 k-points): 12 s on 16 vCPUs (Intel Xeon).", "r²SCAN+rVV10 single point (12 atoms, 96 k-points): 31 s on 16 vCPUs (Intel Xeon).", "Together these used 11 vCPU-minutes."]}}